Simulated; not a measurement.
{"formula": "Tl2SnAs2O6", "space_group": "P-3m1", "property": "spin–orbit splittings at the band edges", "method": {"name": "r²SCAN with spin–orbit coupling", "program": "dft", "known_error": "In our tests on 11 semiconductors with no atom heavier than tellurium, r²SCAN's split-off energies were typically 5% under the measured ones (in Carrier and Wei, arXiv:cond-mat/0403409), while its gaps are usually too narrow, and its spin splittings have had only one test against measurement (Sakano et al., arXiv:1205.3005)."}, "notes": ["The bands, and so the gap, were made self-consistent with spin–orbit coupling, with no atom moved.", "The crystal has an inversion, which with time reversal keeps every level twofold, so no band's spins are split.", "The remaining notes are on the crystal's structure and ground state.", "The gap in r²SCAN+rVV10 is typically 20 to 30% too narrow, by our tests.", "With spin–orbit coupling a gap in r²SCAN+rVV10 is usually too narrow, so it needn't be nearer the real one than the gap without."], "structure": {"cell": {"a": 5.566, "c": 6.802}, "sites": [["Tl", "2d", "1/3", "2/3", 0.3806], ["Sn", "1a", 0, 0, 0], ["As", "2d", "1/3", "2/3", 0.9332], ["O", "6i", 0.171, 0.829, 0.8125]], "relaxed_in": "r²SCAN+rVV10", "starting_structure": "a calculated one, made by putting other elements into a structure from the Materials Project or the Crystallography Open Database and relaxing it with the learned potential PET-OMat"}, "values": {"r²SCAN_gap_without_the_coupling_eV": 2.79, "r²SCAN_gap_with_the_coupling_eV": 2.68, "valence_top_at": "K", "conduction_bottom_at": "M", "valence_spin_splitting_meV": 0, "valence_spin_splitting_coefficient_α_eV_Å": 0, "conduction_spin_splitting_meV": 0, "conduction_spin_splitting_coefficient_α_eV_Å": 0}, "ground_state": {"method": "r²SCAN+rVV10", "program": "dft", "energy_above_hull_meV_per_atom": 17, "magnetic_order": "none"}, "notes_on_the_results": {"notes": ["Without the coupling, neither edge is a threefold level that lies clear of the other bands, so no split-off energy is given."]}, "run_times": {"this_property": ["r²SCAN single point, 2 runs (11 atoms): 6 s (4×4×4 k-mesh) and 12 s (288 k-points) on 4 vCPUs.", "r²SCAN single point with band energies, 4 runs (11 atoms, 4×4×4 k-mesh): from 5 s (bands at 18 k-points) to 9 s (bands at 19 k-points) on 4 vCPUs, summing to 29 s.", "r²SCAN+SOC single point with band energies (11 atoms, 4×4×4 k-mesh, with a search for the band edges over many further k-points): 24 s on 16 vCPUs (Intel Xeon).", "Together these used 9.5 vCPU-minutes."]}}